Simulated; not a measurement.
{"formula": "Sr3RuC4", "space_group": "C2/m", "property": "optical response and colour of a metal", "method": {"name": "r²SCAN", "program": "dft", "known_error": "In our tests on 21 metals, its reflectance near 633 nm missed the measured one by 4 percentage points in the median, but by 19 to 28 in copper, TiN and AuAl₂, and in an earlier test by 38 in VN."}, "notes": ["The spectrum is that of independent particles, without local fields or spin–orbit coupling. The free electrons' damping isn't calculated, but taken as 0.1 eV. The transitions between bands are smeared by 0.1 eV, and their lifetimes, which would smooth peaks and dips, are left out."], "caution": "Some of these results are doubtful; see the notes after them.", "values": {"unscreened_plasma_energy_of_free_electrons_eV": null, "polarisation_of_plasmon_and_onset": "none, as they are those of the mean ε", "lowest_plasmon_eV": null, "interband_onset_eV": null, "reflectance_percent": {"450 nm": 33, "550 nm": 41, "633 nm": 37, "650 nm": 38}, "permittivity_at_633_nm": {"ε1": 6.5, "ε2": 14}, "interband_ε2": {"0.5 eV": 15, "0.75 eV": 8.1, "1 eV": 10, "1.25 eV": 9.6, "1.5 eV": 11, "2 eV": 15, "3 eV": 5.8, "5 eV": 4.0}, "colour_CIELAB": {"L*": 69, "a*": -4, "b*": 8, "C*": 9}, "sunlight_absorbed_by_an_opaque_piece_percent": 61, "daylight_through_a_10_nm_film_percent": 45, "width_of_hyperbolic_range_eV": 0.0, "absorption_of_a_small_sphere_in_water_um2_per_um3": {"400 to 700 nm": 20, "700 to 1350 nm": 7.0}, "mean_interband_ε2_from_800_to_2500_nm": 10}, "structure": {"cell": {"a": 16.495, "b": 3.812, "c": 4.839, "beta": 101.44}, "sites": [["Sr", "2a", 0, 0, 0], ["Sr", "4i", 0.1687, 0, 0.7094], ["Ru", "2d", 0, 0.5, 0.5], ["C", "4i", 0.3378, 0, 0.8016], ["C", "4i", 0.3997, 0, 0.6757]], "relaxed_in": "r²SCAN", "starting_structure": "a calculated one from the Alexandria database"}, "ground_state": {"method": "r²SCAN", "program": "dft", "energy_above_hull_meV_per_atom": 47, "magnetic_order": "none"}, "notes_on_the_results": {"notes": ["A reflectance is a flat surface's at normal incidence, and the colour is that of its mirror reflection in daylight. They and ε are means over polarisations. The film is free-standing, and the sunlight is AM1.5G. The sphere is far smaller than the wavelength, and a value for a range is a mean over photon energy.", "The crystal is so anisotropic that the film is calculated from the whole tensor of ε, and not from its mean. The film's value is the daylight that passes through flat grains which are much wider than the wavelength, averaged over all their orientations, for unpolarised light that falls face on. A single crystal 10 nm thick would pass 35 to 59%, depending on its orientation. A film whose grains are far smaller than its thickness would pass 40%, by Bruggeman's effective medium. We haven't tested either model of the grains against a measured film, and grains of a size between them can give a value outside both.", "In this method it is a semimetal, whose few free carriers depend on how the Fermi level is smeared. Their plasma energy comes out about 1.0 eV (1.3 along b, 0.9 at 18° from c and 0.7 at 29° from a), which is too rough to count as a value, and the plasmon gets none either.", "Up to 8 eV, the mean ε₂ of the transitions between bands has local peaks of 18 at 0.4 eV, 15 at 2.1 eV and 4.6 at 5.6 eV. It is already over 1 at 0.3 eV, the lowest energy that is looked at, so no onset is given.", "At 633 nm, by axis, ε is 0.09 + 5.1i along b, 5.0 + 4.9i at 27° from c and 15 + 33i at 15° from a. Depending on the polarisation, the reflectance runs from 24 to 57%, a contrast of 33 points.", "Between 0.5 and 5 eV, a small sphere of it in water absorbs with its most prominent peak at 3.75 eV, where its cross-section for each volume is 55 μm² per μm³ and ε is −2.8 + 3.3i for the polarisation that absorbs most. The sphere's plasmon needs ε₁ near −3.5 and a small ε₂.", "From 2.18 eV to 4.19 eV, ε₁ is negative for one polarisation and positive for another, and that is the widest of several such stretches. But to count as hyperbolic it has to be larger in size than ε₂ in both, and no such range is 0.05 eV wide. Within that stretch it comes nearest at 3.68 eV, where ε is −3.7 + 3.9i at 21° from a and 2.1 + 2.3i along b."]}, "run_times": {"this_property": ["r²SCAN single point with independent-particle optics (8 atoms, 405 k-points, 96 bands, k·p interpolation between the k-points): 1.8 min on 4 vCPUs (Intel Xeon)."]}}